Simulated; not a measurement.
{"formula": "TlAgMn2Br8", "space_group": "P-3", "property": "magnetic ground state among collinear orders", "method": {"name": "r²SCAN+U+rVV10 (U = 1.7 eV on Mn)", "program": "dft", "known_error": "On oxides and halides with a U in our tests, it told rightly whether a magnet has a net moment or is an antiferromagnet in 158 of 184, missed measured ordered moments by 0.3 μB on average, and gave an order to 10 of 11 that really have none. Its competing phases and elements may have used any of our builds. Put on one zero, their energies agreed within 0.13 meV per atom in nine of ten, but about one magnetic run in fifty ended in another state."}, "notes": ["The moments are spins alone, and a site's is that within a sphere whose radius is about 0.4 of its atom's shortest bond.", "A label such as Br1 counts that element's sites, in the structure's order.", "The values with spin–orbit coupling rest on a further run, with no atom moved and the spins started along c. All the others leave it out.", "The polarisation is averaged over about 0.1 eV."], "caution": "Some of these results are doubtful; see the notes after them.", "values": {"magnetic_order": "ferrimagnetic", "kind_of_order_is_decided_in_this_method": true, "net_moment_μB_per_formula_unit": 8.0, "magnetisation_T": 0.26, "site_moments_μB": {"Ag": -0.37, "Mn": 4.26, "Br1": -0.05, "Br2": -0.12}, "spin_polarisation_at_fermi_level_percent": 100, "whole_band_gap_of_the_insulating_spin_eV": 4.01, "with_spin_orbit": {"sizes_of_spin_moments_μB": {"Ag": 0.36, "Mn": 4.26}, "net_spin_moment_μB_per_formula_unit": 8.03}, "without_it_on_the_same_k_points": {"sizes_of_spin_moments_μB": {"Ag": 0.37, "Mn": 4.26}, "net_spin_moment_μB_per_formula_unit": 8.0}, "list_of_orders": [{"order": "parallel spins on Mn with Ag opposed", "energy_meV_per_magnetic_atom": 0}, {"order": "spins opposed in none of the Mn–Mn pairs at 5.87 Å, all at 6.12 Å and none at 6.67 Å", "energy_meV_per_magnetic_atom": 26}, {"order": "spins opposed in 2/3 of the Mn–Mn pairs at 5.87 Å, 2/3 at 6.12 Å and 1/3 at 6.67 Å", "energy_meV_per_magnetic_atom": 80}, {"order": "spins opposed in 2/3 of the Mn–Mn pairs at 5.87 Å, 1/3 at 6.12 Å and 2/3 at 6.67 Å (no moment on Ag)", "energy_meV_per_magnetic_atom": 87}, {"order": "spins opposed in all of the Mn–Mn pairs at 5.87 Å, none at 6.12 Å and none at 6.67 Å", "energy_meV_per_magnetic_atom": 101}]}, "structure": {"cell": {"a": 6.673, "c": 9.184}, "sites": [["Tl", "1a", 0, 0, 0], ["Ag", "1b", 0, 0, 0.5], ["Mn", "2d", "1/3", "2/3", 0.2591], ["Br", "2d", "1/3", "2/3", -0.006], ["Br", "6g", -0.0273, 0.3053, 0.3249]], "relaxed_in": "r²SCAN+U+rVV10 (U = 1.7 eV on Mn)", "starting_structure": "a calculated one from the Alexandria database"}, "ground_state": {"method": "r²SCAN+U+rVV10", "program": "dft", "energy_above_hull_meV_per_atom": 122}, "notes_on_the_results": {"notes": ["By their coarse meshes of k-points, the list's energies can be several meV off.", "This is the lowest state found from 12 collinear starts. The list's distances and energies, per Mn, are from rougher runs with fewer k-points, on the structure relaxed from parallel spins. With the two compared states relaxed and with the full k-points, the best other state whose large spins aren't parallel lies 24 meV per Mn higher. The list leaves out further states, from +90 up.", "The Mn ions lie on a symmetry axis and, by a rough count from the net moment, may have their d level partly filled, and no run started from a Jahn–Teller distortion that alternates from ion to ion. So r²SCAN+U+rVV10 could have missed a gap that needs such a distortion, or an order of the orbitals or charges.", "The electrons with a U may settle in several states, and this is the lowest that a search found in this cell.", "It is a half-metal, with its gap in the minority spin.", "The crystal comes out as a metal with its U, which suits insulators: a U favours moments, and an order of charges or orbitals that would open a gap can be missed.", "Spin–orbit coupling takes the ground state's density of states at the Fermi level from 0.17 to 0.21 per eV per atom."]}}